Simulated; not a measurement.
{"formula": "C5H8F4N2O", "space_group": "C2/c", "property": "electric field gradients and quadrupole couplings", "method": {"name": "r²SCAN+rVV10", "program": "dft", "known_error": "In our tests on 74 crystals, 83 quadrupole couplings of various elements lay typically 10% from the measured ones, and within 25% four times in five, though small ones can be far off."}, "notes": ["The gradients are for atoms at rest. Vzz is the tensor's principal value of largest size. A coupling is the size of eQVzz/h, for the isotope's tabulated quadrupole moment Q (Stone, IAEA, INDC(NDS)-0833, 2021). A site's number counts its element's sites in the structure's order.", "Our tests had no ²H, and no ¹⁴N in a molecule. Where water or a CH₃, NH₃ or NH₄ group turns, a measured coupling is an average, and can be far smaller.", "The remaining notes are on the crystal's structure and ground state.", "In a crystal of molecules, the gap in r²SCAN+rVV10 was typically 35 to 45% narrower than by G₀W₀ in our tests."], "caution": "Some of these results are doubtful; see the notes after them.", "structure": {"cell": {"a": 9.994, "b": 10.467, "c": 6.734, "beta": 106.48}, "sites": [["C", "4e", 0, 0.1902, 0.25], ["C", "8f", 0.0094, 0.2697, 0.0651], ["C", "8f", 0.1075, 0.081, 0.3132], ["H", "8f", 0.0332, 0.2095, 0.9469], ["H", "8f", 0.0876, 0.3219, 0.5025], ["H", "8f", 0.1607, 0.0755, 0.4787], ["H", "8f", 0.1832, 0.0752, 0.2241], ["O", "4e", 0, 0.9843, 0.25], ["N", "8f", 0.1136, 0.3709, 0.1316], ["F", "8f", 0.1197, 0.4283, 0.945], ["F", "8f", 0.2442, 0.3049, 0.1934]], "relaxed_in": "r²SCAN+rVV10", "starting_structure": "a measured one from the Crystallography Open Database"}, "values": {"sites": {"C1": {"Vzz_1e21_V_per_m2": 0.43, "asymmetry": 0.86}, "C2": {"Vzz_1e21_V_per_m2": 3.03, "asymmetry": 0.37}, "C3": {"Vzz_1e21_V_per_m2": 3.79, "asymmetry": 0.46}, "H1": {"Vzz_1e21_V_per_m2": 2.56, "asymmetry": 0.04, "isotope": "2H", "quadrupole_coupling_size_MHz": 0.177, "highest_NQR_line_MHz": 0.135}, "H2": {"Vzz_1e21_V_per_m2": 2.68, "asymmetry": 0.06, "isotope": "2H", "quadrupole_coupling_size_MHz": 0.185, "highest_NQR_line_MHz": 0.142}, "H3": {"Vzz_1e21_V_per_m2": 2.67, "asymmetry": 0.06, "isotope": "2H", "quadrupole_coupling_size_MHz": 0.185, "highest_NQR_line_MHz": 0.141}, "H4": {"Vzz_1e21_V_per_m2": 2.66, "asymmetry": 0.05, "isotope": "2H", "quadrupole_coupling_size_MHz": 0.184, "highest_NQR_line_MHz": 0.141}, "O": {"Vzz_1e21_V_per_m2": -19.6, "asymmetry": 0.67, "isotope": "17O", "quadrupole_coupling_size_MHz": 12.1, "highest_NQR_line_MHz": 3.39}, "N": {"Vzz_1e21_V_per_m2": -19.3, "asymmetry": 0.37, "Vzz_axis": "at 80° to its shortest bond (to F)", "isotope": "14N", "quadrupole_coupling_size_MHz": 9.56, "highest_NQR_line_MHz": 8.05}, "F1": {"Vzz_1e21_V_per_m2": 38.1, "asymmetry": 0.14}, "F2": {"Vzz_1e21_V_per_m2": 36.8, "asymmetry": 0.15}}}, "ground_state": {"method": "r²SCAN+rVV10", "program": "dft", "energy_above_hull_meV_per_atom": 716, "magnetic_order": "none"}, "notes_on_the_results": {"notes": ["By Löwdin's projections, N's p orbital along the axis of Vzz holds 1.57 electrons, and the two across it 0.80 each on average. These counts move charge from anions to cations, so they compare only between sites with like neighbours, and to about 0.03 electron. In our tests such counts followed large changes of a gradient, but not always those of about 10%.", "Where the asymmetry is near 1, Vzz's sign and axis say little.", "The remaining notes are on the crystal's structure and ground state.", "Its volume ends 7% smaller than in the measured structure from which it began. The calculation leaves out thermal and zero-point expansion."]}, "run_times": {"this_property": ["r²SCAN+rVV10 single point with electric field gradients (40 atoms, 120 k-points): 12 s on 16 vCPUs (AMD EPYC).", "r²SCAN+rVV10 single point (40 atoms, 120 k-points): 19 s on 16 vCPUs (AMD EPYC).", "Together these used 8.3 vCPU-minutes."]}}